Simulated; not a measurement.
{"formula": "CrTe2", "space_group": "P-3m1", "property": "a calculation that gave no result", "of": "relaxed structure and ground state", "method": {"name": "OFR2", "program": "VASP 6.6.1", "in_general": "The crystal is relaxed with density functional theory in VASP, a plane-wave PAW code, using OFR2, a meta-GGA functional that takes the density's Laplacian in place of the orbitals' kinetic energy, with spin. DFT starts from a learned potential's guess (PET-MAD or PET-OMat) where that lies near the starting structure, and from the starting structure too where the guess goes far. A few collinear magnetic orders are tried wherever a moment survives, and the relaxation keeps the starting symmetry unless such an order lowers it. All this is at 0 K, for perfectly ordered crystals, without zero-point energy, spin–orbit coupling, a Hubbard U or long-range dispersion forces. VASP gives the energies, forces and stresses, and our own optimiser moves the atoms and the cell, with the stress corrected for the finite cutoff. In our tests 14 of 17 magnets with up to four atoms gave a result, for 4 to 38 core-hours each, and most larger ones hadn't after three hours on 16 CPUs. Its stress missed its energy's slope by enough to move the volumes of elemental H, Mn and Fe by 4 to 5%, and its forces on Zr were noisy by up to 0.08 eV/Å. Two elements that it doesn't take here converged in it to energies that seem too low by over 0.1 eV per atom, and a compound could do the same."}, "notes": ["Its times may leave out other runs that it had begun."], "structure": {"relaxed_in": null, "starting_structure": "a calculated one from the Materials Project", "before_relaxation": {"space_group": "P-3m1", "cell": {"a": 3.863, "c": 6.2}, "sites": [["Cr", "1a", 0, 0, 0], ["Te", "2d", "1/3", "2/3", 0.2479]]}}, "notes_on_the_results": {"notes": ["The electrons did not reach self-consistency."]}, "run_times": {"this_calculation": ["VASP, OFR2 single point (3 atoms, 75 k-points, spin-polarised, light settings): 2.0 min on 4 vCPUs (AMD EPYC).", "The learned potential PET-OMat, finite-difference Hessian to precondition DFT's relaxation (3 atoms): 9 s on 4 vCPUs (AMD EPYC).", "VASP, OFR2 relaxation, with its SCF unconverged, 2 runs (3 atoms, 288 k-points, spin-polarised): 17 to 19 min each on 16 vCPUs (Intel Xeon).", "VASP, check of an input that wasn't run, unfinished: 3 s on 16 vCPUs (Intel Xeon).", "Together these used 9.8 vCPU-hours."]}}